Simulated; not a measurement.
{"formula": "Ti2Ru5GeB2", "space_group": "P4/mbm", "property": "Bader charges", "method": {"name": "r²SCAN, with Bader's analysis of the density", "program": "our DFT code", "known_error": "In our tests on over 100 crystals, our DFT code's and VASP's mean charges of an element differed by 0.01 e in the median, and by about 0.3 e at most, in perchlorates, where our DFT code's match a calculation with all the electrons."}, "notes": ["A Bader charge is not an oxidation state: in a salt it's usually smaller, and in an alloy it also counts how the atoms share the space.", "Our own script averages the atoms' charges, and gives any maximum of the density on a bond between two like atoms of a non-metal or metalloid to those atoms.", "Electrons between the atoms, as in an electride, count as an atom's unless the density has a maximum there."], "values": {"mean_charges_e": {"Ti": 1.54, "Ru": -0.54, "Ge": 0.17, "B": -0.27}, "mean_basin_volumes_Å3": {"Ti": 9.4, "Ru": 15.7, "Ge": 12.4, "B": 7.3}}, "structure": {"cell": {"a": 9.15, "c": 2.972}, "sites": [["Ti", "4g", 0.1745, 0.6745, 0], ["Ru", "2c", 0, 0.5, 0.5], ["Ru", "8j", 0.0725, 0.2122, 0.5], ["Ge", "2a", 0, 0, 0], ["B", "4g", 0.3751, 0.8751, 0]], "relaxed_in": "r²SCAN", "starting_structure": "a calculated one from the Alexandria database"}, "ground_state": {"method": "r²SCAN", "program": "our DFT code", "energy_above_hull_meV_per_atom": 0, "magnetic_order": "none"}, "run_times": {"this_property": ["Our DFT code, r²SCAN single point with Bader charges (20 atoms, 352 k-points): 24 s on 16 vCPUs (Intel Xeon)."]}}